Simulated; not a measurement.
{"formula": "CsMn2SnBr8", "space_group": "P-3", "property": "electric field gradients and quadrupole couplings", "method": {"name": "r²SCAN+U+rVV10 (U = 1.7 eV on Mn)", "program": "dft", "known_error": "In our tests on 74 crystals, none a known magnet or with a U, 83 quadrupole couplings lay typically 10% from the measured ones, but small ones can be far off, and in four salts with nearly degenerate d orbitals Fe's Mössbauer splittings were mostly 1.6 to 3 times too large."}, "notes": ["The gradients are for atoms at rest. Vzz is the tensor's principal value of largest size. A coupling is the size of eQVzz/h, for the isotope's tabulated quadrupole moment Q (Stone, IAEA, INDC(NDS)-0833, 2021). A site's number counts its element's sites in the structure's order.", "Spin–orbit coupling is left out, which can move the gradients at and beside Sn. In our tests it moved some heavy elements' by next to nothing, and Bi's in Bi₂Se₃ by over half.", "The gradients are those of the magnetic state, whose order, uneven filling of the orbitals or slight distortion can give a site a gradient or an asymmetry that the structure's symmetry forbids. Where it makes a site's atoms differ, the largest is given. An NQR line leaves out the hyperfine field of that order, which would split it.", "The remaining notes are on the crystal's structure and ground state.", "In our tests on five chlorides and bromides, the gap in r²SCAN with a U was up to 1.5 eV too narrow.", "r²SCAN+U+rVV10 can choose the wrong magnetic order, or give one to a crystal that really has none."], "caution": "The crystal's structure or ground state is in some doubt; see the notes after the results.", "values": {"sites": {"Cs": {"Vzz_1e21_V_per_m2": 3.09, "asymmetry": 0.0, "isotope": "133Cs", "quadrupole_coupling_size_MHz": 0.257, "highest_NQR_line_MHz": 0.055}, "Mn": {"Vzz_1e21_V_per_m2": -2.72, "asymmetry": 0.0, "isotope": "55Mn", "quadrupole_coupling_size_MHz": 21.7, "highest_NQR_line_MHz": 6.5}, "Sn": {"Vzz_1e21_V_per_m2": -0.58, "asymmetry": 0.0}, "Br1": {"Vzz_1e21_V_per_m2": 17.7, "asymmetry": 0.0, "Vzz_axis": "along c (towards a neighbouring Mn)", "isotope": "79Br", "quadrupole_coupling_size_MHz": 132, "highest_NQR_line_MHz": 66.2}, "Br2": {"Vzz_1e21_V_per_m2": 25.2, "asymmetry": 0.62, "Vzz_axis": "at 45° to its shortest bond (to Mn)", "isotope": "79Br", "quadrupole_coupling_size_MHz": 188, "highest_NQR_line_MHz": 99.9}}}, "structure": {"cell": {"a": 6.807, "c": 9.727}, "sites": [["Cs", "1a", 0, 0, 0], ["Mn", "2d", "1/3", "2/3", 0.2522], ["Sn", "1b", 0, 0, 0.5], ["Br", "2d", "1/3", "2/3", 0.0024], ["Br", "6g", 0.025, 0.3407, 0.6696]], "relaxed_in": "r²SCAN+U+rVV10 (U = 1.7 eV on Mn)", "starting_structure": "a calculated one from the Alexandria database"}, "ground_state": {"method": "r²SCAN+U+rVV10", "program": "dft", "energy_above_hull_meV_per_atom": 111, "magnetic_order": "ferromagnetic"}, "notes_on_the_results": {"notes": ["By Löwdin's projections, Br1's p orbital along the axis of Vzz holds 1.77 electrons, and the two across it 1.88 each on average; Br2's p orbital along the axis of Vzz holds 1.65 electrons, and the two across it 1.89 each on average. These counts move charge from anions to cations, so they compare only between sites with like neighbours, and to about 0.03 electron. In our tests such counts followed large changes of a gradient, but not always those of about 10%.", "The remaining notes are on the crystal's structure and ground state.", "The electrons with a U may settle in several states, and this is the lowest that a search found in this cell."]}, "run_times": {"this_property": ["r²SCAN+U+rVV10 single point with electric field gradients (12 atoms, 150 k-points, spin-polarised): 60 s on 16 vCPUs (Intel Xeon).", "r²SCAN+U+rVV10 single point (12 atoms, 150 k-points, spin-polarised): 37 s on 16 vCPUs (Intel Xeon).", "Together these used 26 vCPU-minutes."]}}